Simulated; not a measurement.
{"material": "amorphous BeO on InP", "family": "amorphous insulators on silicon, germanium and other cubic channels", "design": {"channel": "InP", "host": "Be", "guest": null, "share": 0.5, "nitrogen": 0}, "what": "one periodic stack of amorphous BeO and InP(001), with two interfaces", "formula": "Be105In48O117P40", "method": "A stack is periodic, with two abrupt interfaces on InP(001), and has no native oxide, interlayer, hydrogen or fixed charge. Both of the channel's faces end in In. The insulator has just enough extra anions to take the electrons of the faces' cut bonds. The insulator was melted and quenched between the faces by the learned potential PET-MAD, with every mass set to 25 u, under restraints that keep the channel whole, its back bonds free of anions, the anions apart and the film unpolarised. Then r²SCAN relaxed it for up to about eight steps at one k-point, with the channel's inner planes held, and lined up the two sides by the potentials at their atoms. The insulator's edges are medians over 6 cells of the glass alone, which PET-MAD quenched and r²SCAN relaxed. They are from PBE0 with 1/ε∞ of exact exchange, in one snapshot of PET-MAD's zero-point and 300 K vibrations. The channel's edges are HSE06's at r²SCAN's lattice, with the valence edge raised as spin–orbit coupling raises r²SCAN's. The code is our DFT code, but for the channel's lattice and spin–orbit shift and the glass's ε∞, which are VASP's.", "check_against_measurements": {"summary": "This method failed its check, against internal photoemission from one group on 12 channels and photoemission from seven groups on silicon. Between channels, a change in the insulator's conduction edge over the channel's valence edge was 0.68 eV off (root mean square), where 0.5 was allowed and predicting no change gives 0.70. A change of insulator was 0.69 eV off for electrons, against 0.64, and 0.87 for holes, against 0.92. Without silica, both were about twice as far off as predicting no change. Against internal photoemission, the conduction edges of insulators other than silica lay 0.5 eV too low on silicon, on average, and 0.5 eV too high on germanium. Barriers for holes were 0.7 eV too high on average, and Al₂O₃'s and HfO₂'s on silicon 0.9 to 2.3 eV too high. Nine of the alloy channels weren't compared, SiGe among them. The channel's gap, which the barrier for electrons subtracts, is unchecked, as are the density, the permittivity and the bonds.", "properties": {}}, "caveats": ["The potential feels no long-range field, and it sets where the ions near the interface end up, and so the interface's dipole. Melting eight pairs again in r²SCAN moved their mean barriers by up to 0.7 eV, and the standard errors leave that out.", "A stack has a gap if r²SCAN gives it over 0.3 eV at its one k-point. The others are averaged in, and the mean is unsound if they are the majority.", "By our own rule, a cell is partly crystallised if its cations' strongest Bragg peak is over half a perfect crystal's. Glassy ones have 0.15 to 0.4 of it, and some lie between.", "The hybrid's gaps of these glasses can miss those of real films by about 2 eV either way. Silica's is 9.9 eV against a measured 8.9 (Afanas'ev and Stesmans, 2000)."], "this_stack": {"electron_barrier_ev": 3.854, "hole_barrier_ev": 3.152, "r2scan_gap_at_one_k_point_ev": 1.878}, "mean_of_all_stacks": {"electron_barrier_ev": 4.025, "hole_barrier_ev": 2.981, "percent_with_a_gap": 100.0}, "partly_crystallised": false, "strongest_bragg_peak_of_the_cations": 0.173, "mean_atom_of_the_channel_faces": {"bonds_to_insulator_anions": 2.188, "bonds_to_insulator_cations": 0.312, "bonds_along_the_face": 0.0, "share_with_under_four_bonds": 0.0}, "largest_force_left_ev_angstrom": 0.086, "quench_ps": 15.0, "structure_from_learned_potential": {"lattice_angstrom": [[11.81, 0.0, 0.0], [0.0, 11.81, 0.0], [0.0, 0.0, 31.532]], "sites_fractional": [["In", 0.0076, 0.0077, 0.4623], ["In", 0.2345, 0.2423, 0.4666], ["In", 0.9988, 0.5109, 0.4602], ["In", 0.2727, 0.7815, 0.4716], ["In", 0.5041, 0.9907, 0.4569], ["In", 0.7909, 0.2882, 0.4671], ["In", 0.5356, 0.5391, 0.4592], ["In", 0.7869, 0.7657, 0.4849], ["P", 0.1326, 0.3807, 0.4191], ["P", 0.3801, 0.1366, 0.4215], ["P", 0.1382, 0.8809, 0.4202], ["P", 0.3767, 0.6394, 0.4226], ["P", 0.6414, 0.3855, 0.4198], ["P", 0.8778, 0.1358, 0.4205], ["P", 0.6459, 0.8677, 0.4217], ["P", 0.8796, 0.646, 0.421], ["In", 0.0052, 0.255, 0.3731], ["In", 0.2577, 0.0084, 0.3735], ["In", 0.0095, 0.7575, 0.3737], ["In", 0.2587, 0.5084, 0.3743], ["In", 0.5098, 0.2592, 0.3747], ["In", 0.7512, 0.0035, 0.3748], ["In", 0.5093, 0.7588, 0.3744], ["In", 0.7614, 0.5132, 0.3734], ["P", 0.125, 0.125, 0.3277], ["P", 0.375, 0.375, 0.3277], ["P", 0.125, 0.625, 0.3277], ["P", 0.375, 0.875, 0.3277], ["P", 0.625, 0.125, 0.3277], ["P", 0.875, 0.375, 0.3277], ["P", 0.625, 0.625, 0.3277], ["P", 0.875, 0.875, 0.3277], ["In", 0.0, 0.0, 0.2809], ["In", 0.25, 0.25, 0.2809], ["In", 0.0, 0.5, 0.2809], ["In", 0.25, 0.75, 0.2809], ["In", 0.5, 0.0, 0.2809], ["In", 0.75, 0.25, 0.2809], ["In", 0.5, 0.5, 0.2809], ["In", 0.75, 0.75, 0.2809], ["P", 0.125, 0.375, 0.2341], ["P", 0.375, 0.125, 0.2341], ["P", 0.125, 0.875, 0.2341], ["P", 0.375, 0.625, 0.2341], ["P", 0.625, 0.375, 0.2341], ["P", 0.875, 0.125, 0.2341], ["P", 0.625, 0.875, 0.2341], ["P", 0.875, 0.625, 0.2341], ["In", 0.0, 0.25, 0.1873], ["In", 0.25, 0.0, 0.1873], ["In", 0.0, 0.75, 0.1873], ["In", 0.25, 0.5, 0.1873], ["In", 0.5, 0.25, 0.1873], ["In", 0.75, 0.0, 0.1873], ["In", 0.5, 0.75, 0.1873], ["In", 0.75, 0.5, 0.1873], ["P", 0.125, 0.125, 0.1405], ["P", 0.375, 0.375, 0.1405], ["P", 0.125, 0.625, 0.1405], ["P", 0.375, 0.875, 0.1405], ["P", 0.625, 0.125, 0.1405], ["P", 0.875, 0.375, 0.1405], ["P", 0.625, 0.625, 0.1405], ["P", 0.875, 0.875, 0.1405], ["In", 0.9982, 0.9995, 0.094], ["In", 0.2494, 0.2502, 0.0918], ["In", 0.0089, 0.4955, 0.0934], ["In", 0.2502, 0.75, 0.0903], ["In", 0.5001, 1.0, 0.0914], ["In", 0.7515, 0.2469, 0.0935], ["In", 0.4995, 0.502, 0.0936], ["In", 0.754, 0.7496, 0.0931], ["P", 0.1388, 0.3832, 0.0423], ["P", 0.3688, 0.1202, 0.0428], ["P", 0.1107, 0.868, 0.0455], ["P", 0.3898, 0.6273, 0.0411], ["P", 0.6187, 0.3715, 0.0478], ["P", 0.8891, 0.1362, 0.0486], ["P", 0.6461, 0.8894, 0.0432], ["P", 0.8752, 0.6142, 0.0478], ["In", 0.9986, 0.2766, 0.9933], ["In", 0.2059, 0.0202, 0.0012], ["In", 0.9843, 0.7361, 0.9962], ["In", 0.2973, 0.4782, 0.9927], ["In", 0.5059, 0.2407, 0.9977], ["In", 0.7633, 0.0345, 0.9951], ["In", 0.5377, 0.7487, 0.0005], ["In", 0.7725, 0.458, 0.0033], ["O", 0.5884, 0.0784, 0.7739], ["Be", 0.8315, 0.5613, 0.5581], ["Be", 0.7451, 0.3976, 0.8942], ["O", 0.9243, 0.38, 0.4992], ["O", 0.9424, 0.8491, 0.7365], ["Be", 0.7617, 0.4704, 0.6738], ["O", 0.4935, 0.6332, 0.8856], ["Be", 0.7952, 0.1294, 0.6835], ["O", 0.8139, 0.2968, 0.5888], ["O", 0.0794, 0.1271, 0.9737], ["Be", 0.6279, 0.7878, 0.5593], ["Be", 0.3699, 0.3224, 0.9128], ["O", 0.0053, 0.7932, 0.8725], ["O", 0.1632, 0.7111, 0.6653], ["O", 0.5513, 0.5008, 0.8177], ["O", 0.6984, 0.3709, 0.6541], ["Be", 0.3495, 0.8779, 0.8587], ["O", 0.6601, 0.6374, 0.4868], ["Be", 0.8453, 0.0905, 0.737], ["Be", 0.4211, 0.9117, 0.5435], ["O", 0.3179, 0.4074, 0.7303], ["O", 0.0959, 0.5008, 0.729], ["O", 0.5256, 0.7133, 0.7723], ["O", 0.9157, 0.5921, 0.5989], ["O", 0.233, 0.3161, 0.9044], ["Be", 0.4777, 0.4595, 0.5628], ["O", 0.0774, 0.0468, 0.8231], ["O", 0.13, 0.6235, 0.5873], ["O", 0.3305, 0.5817, 0.6392], ["O", 0.4148, 0.3396, 0.8067], ["O", 0.994, 0.2239, 0.7783], ["Be", 0.7409, 0.6074, 0.9281], ["O", 0.7126, 0.8589, 0.5345], ["O", 0.8553, 0.8127, 0.8129], ["Be", 0.9351, 0.4728, 0.9223], ["O", 0.3662, 0.4118, 0.5794], ["O", 0.7082, 0.6659, 0.8141], ["O", 0.0235, 0.3887, 0.5821], ["O", 0.2768, 0.9521, 0.947], ["O", 0.5227, 0.5014, 0.5222], ["Be", 0.8683, 0.5973, 0.6484], ["Be", 0.0801, 0.3108, 0.8007], ["O", 0.5344, 0.8853, 0.5691], ["O", 0.9053, 0.0235, 0.5779], ["O", 0.0336, 0.3735, 0.9345], ["Be", 0.1574, 0.4085, 0.9247], ["Be", 0.1419, 0.7865, 0.8667], ["Be", 0.9199, 0.8708, 0.8484], ["O", 0.3994, 0.1076, 0.8227], ["O", 0.8668, 0.3865, 0.7639], ["Be", 0.0854, 0.597, 0.7638], ["Be", 0.1692, 0.2052, 0.8948], ["Be", 0.4549, 0.2556, 0.6412], ["Be", 0.1189, 0.3684, 0.6198], ["Be", 0.8493, 0.669, 0.7998], ["Be", 0.59, 0.6199, 0.8013], ["Be", 0.977, 0.3129, 0.887], ["Be", 0.0101, 0.0877, 0.5959], ["Be", 0.1914, 0.0219, 0.8425], ["Be", 0.4216, 0.4413, 0.7048], ["Be", 0.194, 0.5981, 0.6375], ["O", 0.0202, 0.3067, 0.6965], ["Be", 0.7003, 0.2053, 0.8576], ["O", 0.2013, 0.676, 0.8757], ["O", 0.0314, 0.1811, 0.8919], ["O", 0.7315, 0.0297, 0.7088], ["Be", 0.9328, 0.2856, 0.7345], ["O", 0.8766, 0.6503, 0.5269], ["Be", 0.1324, 0.6271, 0.9177], ["O", 0.2166, 0.2882, 0.6163], ["Be", 0.6419, 0.9433, 0.8691], ["Be", 0.6174, 0.1115, 0.6186], ["O", 0.8248, 0.3033, 0.9766], ["Be", 0.6258, 0.5688, 0.7165], ["Be", 0.0047, 0.5131, 0.8418], ["O", 0.9412, 0.0801, 0.6984], ["Be", 0.6377, 0.9665, 0.5432], ["O", 0.476, 0.4101, 0.8836], ["Be", 0.8532, 0.5065, 0.7374], ["Be", 0.9288, 0.9136, 0.5491], ["Be", 0.7472, 0.3544, 0.5532], ["O", 0.6902, 0.5187, 0.8868], ["Be", 0.0137, 0.0551, 0.8693], ["Be", 0.4464, 0.6544, 0.7368], ["O", 0.8473, 0.0966, 0.9372], ["O", 0.5625, 0.8994, 0.7136], ["O", 0.8725, 0.0342, 0.7813], ["O", 0.3519, 0.9887, 0.6983], ["Be", 0.7292, 0.27, 0.6266], ["O", 0.7281, 0.5908, 0.6435], ["Be", 0.5022, 0.8953, 0.6178], ["Be", 0.6158, 0.2004, 0.7856], ["O", 0.6315, 0.666, 0.5709], ["Be", 0.6485, 0.1475, 0.5326], ["Be", 0.034, 0.181, 0.6755], ["O", 0.8899, 0.5914, 0.8372], ["O", 0.2359, 0.0963, 0.881], ["O", 0.8942, 0.6291, 0.7546], ["O", 0.6359, 0.6716, 0.9508], ["Be", 0.2168, 0.71, 0.7111], ["O", 0.331, 0.95, 0.5753], ["O", 0.8113, 0.2166, 0.8281], ["O", 0.1273, 0.0669, 0.5733], ["Be", 0.6476, 0.9829, 0.7457], ["Be", 0.7975, 0.0787, 0.5951], ["O", 0.2441, 0.2489, 0.5338], ["O", 0.5433, 0.4875, 0.6063], ["O", 0.7185, 0.9097, 0.9087], ["Be", 0.9368, 0.6649, 0.8783], ["Be", 0.8967, 0.3064, 0.807], ["O", 0.6462, 0.1564, 0.9717], ["Be", 0.8697, 0.8381, 0.6562], ["Be", 0.6375, 0.5756, 0.5313], ["O", 0.1271, 0.9382, 0.7175], ["O", 0.6253, 0.3142, 0.7627], ["O", 0.6781, 0.2822, 0.9024], ["Be", 0.3177, 0.3523, 0.7751], ["Be", 0.9372, 0.2928, 0.6008], ["O", 0.3503, 0.7105, 0.7104], ["Be", 0.0136, 0.8434, 0.9237], ["Be", 0.7633, 0.6101, 0.8573], ["Be", 0.4347, 0.9209, 0.7285], ["O", 0.7358, 0.8523, 0.653], ["Be", 0.2469, 0.1916, 0.6476], ["Be", 0.5769, 0.3831, 0.6371], ["O", 0.3326, 0.5493, 0.8343], ["O", 0.9951, 0.8084, 0.5688], ["O", 0.0594, 0.9781, 0.9134], ["O", 0.4311, 0.9199, 0.7773], ["O", 0.8932, 0.9981, 0.8614], ["Be", 0.4739, 0.0346, 0.7936], ["Be", 0.1872, 0.4146, 0.7404], ["Be", 0.3675, 0.697, 0.6605], ["O", 0.5874, 0.0543, 0.5081], ["O", 0.4106, 0.8047, 0.633], ["O", 0.1906, 0.7259, 0.5256], ["O", 0.4337, 0.2133, 0.8894], ["Be", 0.4252, 0.0498, 0.6649], ["Be", 0.2187, 0.0202, 0.7], ["Be", 0.4429, 0.2265, 0.8347], ["O", 0.0156, 0.5644, 0.8956], ["O", 0.1015, 0.5657, 0.8118], ["O", 0.1048, 0.4836, 0.6442], ["Be", 0.7408, 0.3441, 0.7421], ["Be", 0.0279, 0.4452, 0.6892], ["O", 0.8101, 0.2227, 0.7221], ["O", 0.132, 0.7203, 0.7486], ["Be", 0.4207, 0.4533, 0.8366], ["O", 0.3979, 0.8891, 0.4963], ["O", 0.6583, 0.6939, 0.7091], ["O", 0.2152, 0.899, 0.8614], ["Be", 0.1227, 0.764, 0.5701], ["Be", 0.8489, 0.8924, 0.771], ["O", 0.0982, 0.5061, 0.5159], ["O", 0.7523, 0.1378, 0.6378], ["O", 0.868, 0.3848, 0.8927], ["O", 0.6036, 0.8621, 0.8343], ["Be", 0.7463, 0.2235, 0.9469], ["Be", 0.7929, 0.8105, 0.9227], ["Be", 0.5561, 0.5193, 0.8765], ["Be", 0.0023, 0.9603, 0.6966], ["O", 0.5699, 0.2405, 0.6174], ["O", 0.9913, 0.889, 0.654], ["Be", 0.2824, 0.3155, 0.5742], ["O", 0.7136, 0.867, 0.7637], ["O", 0.3746, 0.1589, 0.6471], ["Be", 0.6421, 0.577, 0.6059], ["Be", 0.0365, 0.5314, 0.6037], ["O", 0.8978, 0.4943, 0.6807], ["Be", 0.9064, 0.7246, 0.7221], ["Be", 0.3805, 0.0904, 0.8741], ["O", 0.3965, 0.3478, 0.9633], ["Be", 0.1546, 0.605, 0.539], ["O", 0.2028, 0.5234, 0.9408], ["Be", 0.0772, 0.8353, 0.7411], ["Be", 0.5335, 0.7097, 0.9207], ["Be", 0.9997, 0.0915, 0.9357], ["O", 0.0903, 0.7406, 0.9444], ["O", 0.8065, 0.6978, 0.896], ["O", 0.8382, 0.5396, 0.9516], ["Be", 0.73, 0.7173, 0.6694], ["O", 0.994, 0.1941, 0.6239], ["O", 0.1912, 0.3373, 0.7814], ["Be", 0.2091, 0.5889, 0.838], ["O", 0.4192, 0.964, 0.8863], ["O", 0.45, 0.3784, 0.6609], ["O", 0.7008, 0.0682, 0.8613], ["O", 0.5838, 0.252, 0.8334], ["Be", 0.4011, 0.4747, 0.6243], ["O", 0.8758, 0.7133, 0.6743], ["O", 0.3906, 0.7746, 0.8369], ["O", 0.166, 0.1237, 0.6755], ["Be", 0.6188, 0.7901, 0.7385], ["O", 0.733, 0.4833, 0.5522], ["O", 0.8957, 0.8414, 0.9522], ["Be", 0.5577, 0.3728, 0.7993], ["O", 0.6784, 0.0718, 0.5733], ["Be", 0.7075, 0.8077, 0.8108], ["O", 0.9138, 0.9052, 0.5], ["O", 0.1215, 0.1191, 0.4908], ["Be", 0.386, 0.6567, 0.8576], ["Be", 0.994, 0.098, 0.7911], ["Be", 0.4859, 0.8202, 0.8067], ["Be", 0.2033, 0.9697, 0.5824], ["O", 0.6959, 0.2642, 0.5215], ["Be", 0.5463, 0.2924, 0.8848], ["Be", 0.7932, 0.0202, 0.8988], ["Be", 0.3943, 0.9096, 0.9306], ["O", 0.545, 0.007, 0.6424], ["Be", 0.1011, 0.8169, 0.6463], ["O", 0.1799, 0.8512, 0.6057], ["Be", 0.0174, 0.4116, 0.5332], ["Be", 0.1628, 0.1442, 0.5362], ["Be", 0.6561, 0.9411, 0.678], ["O", 0.4979, 0.5414, 0.7194], ["Be", 0.9358, 0.6975, 0.5657], ["O", 0.0063, 0.3662, 0.8365], ["O", 0.7223, 0.4819, 0.7227], ["Be", 0.8142, 0.0801, 0.829], ["Be", 0.3129, 0.8509, 0.6079], ["O", 0.4638, 0.8054, 0.9439], ["Be", 0.1971, 0.9799, 0.9089]]}, "structure_after_r2scan": {"lattice_angstrom": [[11.81, 0.0, 0.0], [0.0, 11.81, 0.0], [0.0, 0.0, 31.532]], "sites_fractional": [["In", 0.9953, 0.9961, 0.4647], ["In", 0.2233, 0.2291, 0.47], ["In", 0.9913, 0.4974, 0.462], ["In", 0.2576, 0.7702, 0.4743], ["In", 0.4915, 0.977, 0.4583], ["In", 0.7807, 0.2783, 0.4678], ["In", 0.5247, 0.5304, 0.4612], ["In", 0.7754, 0.7542, 0.4874], ["P", 0.1281, 0.3716, 0.4208], ["P", 0.3731, 0.1297, 0.4235], ["P", 0.1299, 0.8749, 0.4217], ["P", 0.3677, 0.6336, 0.4239], ["P", 0.6342, 0.38, 0.4209], ["P", 0.8709, 0.1273, 0.4215], ["P", 0.6398, 0.8595, 0.4234], ["P", 0.8745, 0.6386, 0.4236], ["In", 0.9994, 0.2484, 0.3739], ["In", 0.2517, 0.0025, 0.3745], ["In", 0.003, 0.7506, 0.3746], ["In", 0.2524, 0.5017, 0.3749], ["In", 0.5036, 0.2526, 0.3754], ["In", 0.7441, 0.9963, 0.3753], ["In", 0.5032, 0.7524, 0.3753], ["In", 0.7563, 0.5081, 0.3745], ["P", 0.125, 0.125, 0.3277], ["P", 0.375, 0.375, 0.3277], ["P", 0.125, 0.625, 0.3277], ["P", 0.375, 0.875, 0.3277], ["P", 0.625, 0.125, 0.3277], ["P", 0.875, 0.375, 0.3277], ["P", 0.625, 0.625, 0.3277], ["P", 0.875, 0.875, 0.3277], ["In", 0.0, 0.0, 0.2809], ["In", 0.25, 0.25, 0.2809], ["In", 0.0, 0.5, 0.2809], ["In", 0.25, 0.75, 0.2809], ["In", 0.5, 0.0, 0.2809], ["In", 0.75, 0.25, 0.2809], ["In", 0.5, 0.5, 0.2809], ["In", 0.75, 0.75, 0.2809], ["P", 0.125, 0.375, 0.2341], ["P", 0.375, 0.125, 0.2341], ["P", 0.125, 0.875, 0.2341], ["P", 0.375, 0.625, 0.2341], ["P", 0.625, 0.375, 0.2341], ["P", 0.875, 0.125, 0.2341], ["P", 0.625, 0.875, 0.2341], ["P", 0.875, 0.625, 0.2341], ["In", 0.0, 0.25, 0.1873], ["In", 0.25, 0.0, 0.1873], ["In", 0.0, 0.75, 0.1873], ["In", 0.25, 0.5, 0.1873], ["In", 0.5, 0.25, 0.1873], ["In", 0.75, 0.0, 0.1873], ["In", 0.5, 0.75, 0.1873], ["In", 0.75, 0.5, 0.1873], ["P", 0.125, 0.125, 0.1405], ["P", 0.375, 0.375, 0.1405], ["P", 0.125, 0.625, 0.1405], ["P", 0.375, 0.875, 0.1405], ["P", 0.625, 0.125, 0.1405], ["P", 0.875, 0.375, 0.1405], ["P", 0.625, 0.625, 0.1405], ["P", 0.875, 0.875, 0.1405], ["In", 0.9962, 0.0014, 0.0942], ["In", 0.2474, 0.2504, 0.0921], ["In", 0.009, 0.4944, 0.0937], ["In", 0.2475, 0.751, 0.0908], ["In", 0.4991, 0.9992, 0.0918], ["In", 0.7471, 0.2499, 0.0937], ["In", 0.4946, 0.5051, 0.0941], ["In", 0.7523, 0.7501, 0.0934], ["P", 0.129, 0.3755, 0.0424], ["P", 0.3594, 0.1123, 0.0441], ["P", 0.1029, 0.8637, 0.0467], ["P", 0.3797, 0.6251, 0.0416], ["P", 0.607, 0.3688, 0.0489], ["P", 0.8789, 0.1327, 0.0491], ["P", 0.641, 0.8867, 0.0435], ["P", 0.8691, 0.6088, 0.0495], ["In", 0.9815, 0.2664, 0.9938], ["In", 0.1946, 0.0157, 0.0021], ["In", 0.9753, 0.7313, 0.9982], ["In", 0.2835, 0.4734, 0.9943], ["In", 0.4906, 0.2365, 0.0004], ["In", 0.7532, 0.03, 0.9953], ["In", 0.5278, 0.7458, 0.0022], ["In", 0.7611, 0.4568, 0.0058], ["O", 0.5731, 0.0687, 0.7773], ["Be", 0.8149, 0.5465, 0.5603], ["Be", 0.7282, 0.3913, 0.896], ["O", 0.9142, 0.366, 0.5008], ["O", 0.9282, 0.8376, 0.7396], ["Be", 0.7416, 0.4583, 0.6762], ["O", 0.4766, 0.6248, 0.8882], ["Be", 0.7363, 0.1338, 0.6893], ["O", 0.7952, 0.2796, 0.5904], ["O", 0.0676, 0.1184, 0.9742], ["Be", 0.6157, 0.7737, 0.5616], ["Be", 0.35, 0.3115, 0.916], ["O", 0.9901, 0.7837, 0.8737], ["O", 0.1427, 0.6973, 0.6683], ["O", 0.5346, 0.4913, 0.8193], ["O", 0.679, 0.3583, 0.6561], ["Be", 0.3328, 0.8699, 0.8598], ["O", 0.6454, 0.6291, 0.4905], ["Be", 0.8353, 0.0776, 0.7355], ["Be", 0.4072, 0.8989, 0.5453], ["O", 0.2999, 0.394, 0.7328], ["O", 0.0783, 0.486, 0.7321], ["O", 0.5078, 0.7032, 0.7747], ["O", 0.8967, 0.5773, 0.6023], ["O", 0.2143, 0.3061, 0.9079], ["Be", 0.4596, 0.4498, 0.5652], ["O", 0.0602, 0.0379, 0.8236], ["O", 0.1108, 0.6094, 0.59], ["O", 0.3103, 0.5674, 0.6426], ["O", 0.3971, 0.3306, 0.8095], ["O", 0.973, 0.2146, 0.7805], ["Be", 0.7256, 0.6001, 0.9297], ["O", 0.7018, 0.8467, 0.5384], ["O", 0.8376, 0.8034, 0.8152], ["Be", 0.9186, 0.4644, 0.924], ["O", 0.3488, 0.4001, 0.5821], ["O", 0.6904, 0.6565, 0.8164], ["O", 0.0047, 0.3738, 0.5846], ["O", 0.2619, 0.9442, 0.9482], ["O", 0.5066, 0.4912, 0.5246], ["Be", 0.8506, 0.5853, 0.6516], ["Be", 0.061, 0.2985, 0.8029], ["O", 0.5197, 0.8695, 0.5713], ["O", 0.8865, 0.0098, 0.5822], ["O", 0.0154, 0.3654, 0.9374], ["Be", 0.1391, 0.4002, 0.9276], ["Be", 0.1266, 0.7779, 0.8677], ["Be", 0.9045, 0.8622, 0.8499], ["O", 0.3818, 0.0999, 0.8247], ["O", 0.8465, 0.3763, 0.7658], ["Be", 0.0729, 0.5825, 0.7665], ["Be", 0.1503, 0.1958, 0.8966], ["Be", 0.4353, 0.2445, 0.6422], ["Be", 0.0978, 0.3529, 0.6235], ["Be", 0.8313, 0.6585, 0.8016], ["Be", 0.5726, 0.6104, 0.8035], ["Be", 0.9583, 0.3028, 0.8877], ["Be", 0.9932, 0.0721, 0.5999], ["Be", 0.1741, 0.0135, 0.8432], ["Be", 0.4023, 0.4304, 0.7069], ["Be", 0.1737, 0.5842, 0.6408], ["O", 0.0022, 0.2945, 0.6994], ["Be", 0.6823, 0.1955, 0.8606], ["O", 0.1865, 0.6678, 0.8773], ["O", 0.0144, 0.1731, 0.8925], ["O", 0.7094, 0.02, 0.7108], ["Be", 0.9129, 0.2744, 0.7364], ["O", 0.8616, 0.6365, 0.53], ["Be", 0.1175, 0.6187, 0.9193], ["O", 0.199, 0.277, 0.6197], ["Be", 0.6286, 0.934, 0.8721], ["Be", 0.5954, 0.0996, 0.6194], ["O", 0.8037, 0.2989, 0.9788], ["Be", 0.6063, 0.5585, 0.7182], ["Be", 0.9872, 0.5021, 0.8435], ["O", 0.9436, 0.067, 0.7069], ["Be", 0.6226, 0.9524, 0.5461], ["O", 0.4592, 0.4028, 0.8858], ["Be", 0.8347, 0.4968, 0.7387], ["Be", 0.9103, 0.9007, 0.5527], ["Be", 0.7323, 0.3378, 0.5535], ["O", 0.6736, 0.5113, 0.8889], ["Be", 0.9972, 0.0481, 0.8701], ["Be", 0.4274, 0.644, 0.7395], ["O", 0.8433, 0.0757, 0.9396], ["O", 0.5446, 0.8883, 0.716], ["O", 0.8521, 0.0243, 0.7826], ["O", 0.3371, 0.9781, 0.7009], ["Be", 0.7071, 0.2593, 0.6272], ["O", 0.7094, 0.5786, 0.6471], ["Be", 0.4849, 0.8802, 0.6198], ["Be", 0.6006, 0.1908, 0.7893], ["O", 0.62, 0.6522, 0.5739], ["Be", 0.635, 0.1323, 0.5336], ["Be", 0.0185, 0.165, 0.6805], ["O", 0.8729, 0.5816, 0.8391], ["O", 0.2179, 0.0877, 0.8823], ["O", 0.8725, 0.6186, 0.7565], ["O", 0.6216, 0.664, 0.9528], ["Be", 0.1983, 0.6996, 0.7138], ["O", 0.3152, 0.9337, 0.5771], ["O", 0.7908, 0.2082, 0.8301], ["O", 0.11, 0.0513, 0.5761], ["Be", 0.63, 0.9723, 0.749], ["Be", 0.7791, 0.0677, 0.5992], ["O", 0.2283, 0.2348, 0.5377], ["O", 0.5248, 0.4781, 0.6092], ["O", 0.705, 0.9009, 0.9118], ["Be", 0.9211, 0.6556, 0.8798], ["Be", 0.8775, 0.2956, 0.8085], ["O", 0.6301, 0.1507, 0.9742], ["Be", 0.8546, 0.8281, 0.6588], ["Be", 0.6232, 0.5619, 0.534], ["O", 0.1183, 0.9195, 0.7206], ["O", 0.6067, 0.3036, 0.7654], ["O", 0.6582, 0.2782, 0.9058], ["Be", 0.2997, 0.3393, 0.7777], ["Be", 0.919, 0.2758, 0.6028], ["O", 0.3315, 0.6992, 0.7129], ["Be", 0.9996, 0.8336, 0.9248], ["Be", 0.7464, 0.602, 0.8592], ["Be", 0.4181, 0.9112, 0.7315], ["O", 0.7196, 0.8412, 0.6559], ["Be", 0.2298, 0.1789, 0.6504], ["Be", 0.5574, 0.3724, 0.6391], ["O", 0.3162, 0.5403, 0.8366], ["O", 0.9762, 0.7946, 0.5729], ["O", 0.0454, 0.9676, 0.9144], ["O", 0.4155, 0.9111, 0.7803], ["O", 0.8776, 0.9894, 0.8626], ["Be", 0.457, 0.0263, 0.7963], ["Be", 0.1689, 0.3982, 0.7426], ["Be", 0.3496, 0.683, 0.6633], ["O", 0.5708, 0.038, 0.511], ["O", 0.3936, 0.7885, 0.6349], ["O", 0.1748, 0.7139, 0.5289], ["O", 0.4154, 0.205, 0.8923], ["Be", 0.4069, 0.0373, 0.6664], ["Be", 0.2046, 0.007, 0.703], ["Be", 0.4257, 0.2177, 0.837], ["O", 0.9997, 0.5551, 0.8973], ["O", 0.0858, 0.5528, 0.8145], ["O", 0.0843, 0.4697, 0.6471], ["Be", 0.7209, 0.3385, 0.7453], ["Be", 0.0091, 0.4319, 0.6922], ["O", 0.7892, 0.2114, 0.7238], ["O", 0.1151, 0.7056, 0.752], ["Be", 0.4039, 0.4449, 0.8391], ["O", 0.3848, 0.8765, 0.4982], ["O", 0.6397, 0.6835, 0.7114], ["O", 0.199, 0.8903, 0.8619], ["Be", 0.1046, 0.7504, 0.5727], ["Be", 0.832, 0.883, 0.7732], ["O", 0.0862, 0.4916, 0.519], ["O", 0.7255, 0.1289, 0.6413], ["O", 0.8505, 0.3757, 0.8947], ["O", 0.589, 0.8529, 0.8372], ["Be", 0.7149, 0.2327, 0.951], ["Be", 0.7796, 0.8012, 0.9251], ["Be", 0.5393, 0.5114, 0.8793], ["Be", 0.9937, 0.9471, 0.7009], ["O", 0.5494, 0.2303, 0.6179], ["O", 0.9762, 0.879, 0.6576], ["Be", 0.2638, 0.3041, 0.5773], ["O", 0.6961, 0.8564, 0.7658], ["O", 0.3573, 0.1468, 0.6489], ["Be", 0.6226, 0.5676, 0.6101], ["Be", 0.0176, 0.5162, 0.6061], ["O", 0.8783, 0.4827, 0.6841], ["Be", 0.8913, 0.7137, 0.7247], ["Be", 0.3618, 0.0821, 0.8758], ["O", 0.3803, 0.3407, 0.9655], ["Be", 0.14, 0.5915, 0.5419], ["O", 0.1859, 0.5152, 0.9428], ["Be", 0.0629, 0.8218, 0.7452], ["Be", 0.5185, 0.7024, 0.9228], ["Be", 0.9848, 0.0754, 0.9382], ["O", 0.0777, 0.7322, 0.9456], ["O", 0.7911, 0.6895, 0.8976], ["O", 0.8234, 0.533, 0.9528], ["Be", 0.7133, 0.7072, 0.6725], ["O", 0.9762, 0.1795, 0.6271], ["O", 0.1736, 0.3212, 0.7839], ["Be", 0.1931, 0.5794, 0.8402], ["O", 0.4018, 0.9558, 0.8876], ["O", 0.432, 0.3661, 0.6633], ["O", 0.6852, 0.0598, 0.8649], ["O", 0.5662, 0.2416, 0.8367], ["Be", 0.381, 0.4624, 0.6269], ["O", 0.8594, 0.7026, 0.6768], ["O", 0.3751, 0.7653, 0.8395], ["O", 0.1514, 0.1103, 0.6787], ["Be", 0.6008, 0.7793, 0.7409], ["O", 0.7188, 0.4666, 0.5524], ["O", 0.8836, 0.8307, 0.9538], ["Be", 0.5382, 0.3647, 0.801], ["O", 0.662, 0.0596, 0.5757], ["Be", 0.6909, 0.798, 0.8131], ["O", 0.902, 0.8941, 0.5033], ["O", 0.1086, 0.1069, 0.4937], ["Be", 0.3687, 0.6481, 0.8601], ["Be", 0.9761, 0.0862, 0.7906], ["Be", 0.4706, 0.8111, 0.8095], ["Be", 0.1877, 0.9547, 0.5848], ["O", 0.6839, 0.2473, 0.5216], ["Be", 0.5272, 0.2856, 0.8873], ["Be", 0.7817, 0.01, 0.9013], ["Be", 0.3791, 0.9015, 0.9319], ["O", 0.5246, 0.9944, 0.6436], ["Be", 0.0833, 0.8041, 0.6489], ["O", 0.1633, 0.8367, 0.6083], ["Be", 0.0047, 0.3967, 0.5354], ["Be", 0.147, 0.1304, 0.5394], ["Be", 0.6387, 0.9277, 0.6806], ["O", 0.4784, 0.5312, 0.7213], ["Be", 0.918, 0.6831, 0.5692], ["O", 0.9875, 0.3565, 0.8383], ["O", 0.7016, 0.4706, 0.7249], ["Be", 0.7965, 0.0714, 0.8304], ["Be", 0.2962, 0.8339, 0.6092], ["O", 0.4508, 0.7996, 0.9459], ["Be", 0.1818, 0.9712, 0.91]]}, "definitions": "The barrier for holes is the channel's valence edge less the insulator's, and that for electrons is the insulator's conduction edge less the channel's. By our own rule, the glass's valence edge passes over one filled level for every 20 anions, which in oxides usually puts it 0.2 to 0.7 eV under the highest, and with nitrogen can put it further. Its conduction edge passes over up to as many empty levels that are spread over fewer than ten atoms.", "run_times": ["r²SCAN and HSE06 on the channel's crystal in our DFT code (8 atoms): 28 s on 16 vCPUs (AMD EPYC).", "melt, quench and vibrations of the glass with PET-MAD, 6 runs (152 atoms): 3,662 to 5,825 s each on 4 vCPUs (AMD EPYC).", "r²SCAN relaxation of the glass in our DFT code, 6 runs (152 atoms): 61 to 230 s each on 16 vCPUs (AMD EPYC, Intel Xeon).", "levels of the glass in our DFT code, once with HSE06 and twice with dielectric-dependent PBE0, 6 runs (152 atoms): 126 to 235 s each on 16 vCPUs (AMD EPYC, Intel Xeon).", "melt and quench of the insulator on the channel with PET-MAD, 10 runs (310 atoms): 820 to 2,294 s each on 16 vCPUs (AMD EPYC, Intel Xeon).", "r²SCAN relaxation of the stack in our DFT code, 10 runs (310 atoms): 160 to 337 s each on 16 vCPUs (AMD EPYC, Intel Xeon)."]}